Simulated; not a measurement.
{"formula": "K3AgO2", "space_group": "Pnnm", "property": "relaxed structure and formation energy", "method": {"name": "r²SCAN", "program": "dft", "known_error": "On oxides and halides in our tests, it missed measured formation enthalpies by 0.07 eV per atom and volumes by 1% on average. Its competing phases and elements may have used any of our builds. Put on one zero, their energies agreed within 0.13 meV per atom in nine of ten, but about one magnetic run in fifty ended in another state."}, "notes": ["A learned potential took the relaxation's first steps, and DFT finished it. No distortion of lower symmetry was looked for, except any that an order of spins or orbitals brings, so the crystal may be unstable against one.", "The hull is built from a list of measured and predicted phases of these elements, in the same method. Most of those were relaxed by a learned potential and then loosely by DFT, which in a few left the potential's cell as it was.", "In our tests the cohesive energies of 22 transition metals missed by 0.4 eV per atom on average, and a compound carries its elements' errors in proportion.", "A label such as K1 counts that element's sites, in the structure's order.", "The formation energy is relative to bcc K, fcc Ag and O₂ molecules.", "r²SCAN puts Cu's and Ag's filled d levels too high, so such a compound's gap is typically 0.8 to 1.5 eV too narrow, and can close."], "values": {"formation_energy_eV_per_atom": -1.058, "energy_above_hull_meV_per_atom": 15, "cohesive_energy_eV_per_atom": 2.91, "band_gap_eV": 2.12, "gap_is_direct": false, "least_direct_gap_eV": 2.17, "density_g_per_cm3": 3.21, "volume_Å3_per_atom": 22.18, "magnetic_order": "none", "dimensions_of_bonding": 3, "is_polar": false, "nearest_neighbours_Å": {"Ag–O": 2.02, "K–O": 2.58}, "neighbours": {"K1": "4 O at 2.84 Å [KO₄ square, angles 86 to 94°]", "K2": "3 O (1 at 2.58 and 2 at 2.60 Å) [KO₃, with angles of 106 and 123°]", "Ag": "2 O at 2.02 Å (180° apart)", "O": "1 Ag at 2.02 Å and 5 K (1 at 2.58, 2 at 2.60 and 2 at 2.84 Å) [OAgK₅ octahedron, uneven bonds, angles 79 to 106°]"}, "shortest_distances_of_other_pairs_Å": {"K–K": 3.46, "K–Ag": 3.47}, "lowest_mixture_of_other_formulas": [{"formula": "K2O", "space_group": "Fm-3m", "share_of_atoms": 0.5, "formation_energy_eV_per_atom": -1.167, "structure_is_from": "the Materials Project"}, {"formula": "KAgO", "space_group": "I4/mmm", "share_of_atoms": 0.5, "formation_energy_eV_per_atom": -0.888, "structure_is_from": "the Materials Project"}], "energy_above_that_mixture_meV_per_atom": -31}, "measured": ["Measured on K3AgO2 (P212121): density 3.45 g/cm³ (single crystal).", "Measured on K3AgO2 (P212121): volume 21.24 Å³/atom (diffraction)."], "structure": {"cell": {"a": 5.812, "b": 11.007, "c": 4.161}, "sites": [["K", "2a", 0, 0, 0], ["K", "4g", 0.3765, 0.2439, 0], ["Ag", "2c", 0, 0.5, 0], ["O", "4g", 0.2603, 0.6218, 0]], "relaxed_in": "r²SCAN", "before_relaxation": {"source": "a calculated one from the Alexandria database", "space_group": "Pnnm", "cell": {"a": 5.912, "b": 11.302, "c": 4.233}, "sites": [["K", "2a", 0, 0, 0], ["K", "4g", 0.39, 0.2385, 0], ["Ag", "2c", 0, 0.5, 0], ["O", "4g", 0.2574, 0.6223, 0]]}}, "notes_on_the_results": {"notes": ["The crystal lies 15 meV per atom above another structure of this formula, one from the Materials Project in space group P2_12_12_1. That structure has a formation energy of −1.073 eV per atom and 21.3 Å³ per atom, and is listed with 96 atoms in its primitive cell. On its own mesh of k-points, that structure's gap is 2.4 eV in r²SCAN. The Materials Project or the COD lists a sample in that space group.", "No moments survive from a start with parallel spins.", "The band gap is indirect, from a point near k = (0.33, 0, 0) to Γ. The least direct gap lies at Γ. Here k is in the reciprocal axes of the conventional cell."]}, "run_times": {"relaxation_and_ground_state": ["The learned potential PET-MAD, first guess at the structure, which DFT may not use (12 atoms): 11 s on 4 vCPUs (AMD EPYC).", "r²SCAN single point, 2 runs (12 atoms): 20 s (40 k-points, spin-polarised) and 22 s (140 k-points) on 4 vCPUs (Intel Xeon).", "r²SCAN relaxation (12 atoms, 40 k-points, 6 steps): 26 s on 4 vCPUs (Intel Xeon).", "r²SCAN single point with band energies, 3 runs (12 atoms, 32 k-points): from 13 s (bands at 6 k-points) to 27 s (bands at 67 k-points) on 4 vCPUs (Intel Xeon), summing to 55 s.", "Together these used 8.9 vCPU-minutes."]}}